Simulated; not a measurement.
{"step": "RuO(dmpd)* → Ru(dmpd)* + O*", "abbreviations": {"dmpd": "2,4-dimethylpentadienyl, C7H11"}, "face": "Ru(10-15)", "about": "Part of a network of reactions for the thermal atomic layer deposition of Ru on itself. The slab was cut from the crystal at rev-vdW-DF2's lattice (a = 2.711, c = 4.276 Å), and is 7.2 Å thick, with its lowest 50% of atoms held. It has narrow (0001) terraces, between steps of both close-packed sorts. In rev-vdW-DF2's tests of this slab with Cl, CO and an adatom, a finer k-mesh than the energies' moved an energy of adsorption by up to 0.01 eV (0.6%), a wider cell (where the site was the same) by 0.01 eV (0.6%), and more held layers by 0.13 eV (7.0%), where the percentages are of those energies' mean size.", "method": "Plane-wave PAW DFT in our DFT code. rev-vdW-DF2 made the structures and vibrations, from starts that learned potentials proposed, and r²SCAN+rVV10, optB88-vdW and RPBE are single points on those structures. optB88-vdW is close kin to rev-vdW-DF2, so their agreement shows little, and RPBE has no dispersion, so it binds large fragments too weakly. A star marks what is adsorbed. Each fragment is alone in its cell on a clean face, where a film that grows is crowded and rough. Energies are electronic, with no zero-point energy unless they say so. The slab is Ru80, with its lowest 40 atoms held, in a cell of 1.35 nm² by 25 Å, with a dipole correction. Its k-mesh is 2×2 shifted for structures and 3×3 for energies, which are extrapolated from a Gaussian smearing of 0.2 eV. Each energy had a search for lower electronic states. rev-vdW-DF2's also tested for a magnet, and the other methods have spin only where it found one. Wavenumbers are with the slab held still, so by the reduced mass the stretch of a bond to one of its atoms is too low, by up to about half where that atom is much the lighter. Reactants and products are each at their lowest found, and apart, from runs that aren't among those timed here. Atoms count as bonded within 1.22 times the sum of their covalent radii plus 0.1 Å, and hollows of different stacking aren't told apart.", "search": "The learned potential PET-MAD began 18 scans and 40 guesses with the bonds half made, and refined the lowest, which it also tried at 24 other places. Another learned potential climbed from 32 copies of the lowest tops. DFT tried 2 of the lowest paths, and a lower one may exist. Moves between sites and conformers are taken to be faster than the step. One calculator jumped between all these structures, which is the likely cause of any warning on its trajectory's energy.", "known_errors": ["Against 15 barriers of small molecules on Ru, Rh, Ir and NiAl, derived from measurements (three are those of functionals that match molecular beams, one of them RPBE), the mean absolute error was 0.41 eV (46% of the mean size) in rev-vdW-DF2, 0.50 (55%) in r²SCAN+rVV10, 0.35 (39%) in optB88-vdW and 0.16 (18%) in RPBE. On average rev-vdW-DF2 put the 7 from the gas 0.56 eV (77%) too low, the 5 splittings on the surface 0.29 eV (31%) too low and the 3 recombinations 0.28 eV (22%) too high. In rev-vdW-DF2, 29 differences between them of over 0.2 eV (0.87 on average) were 58% off, and 86% had the right sign. So rev-vdW-DF2 missed our pass mark (0.2 eV and 25%, with differences under 50% off and 85% right in sign). RPBE met it. Trends between faces are barely tested. No measured case had a halogen, a precursor or a large ligand, or was on Mo or a silicide.", "In all 26 whole reactions that were checked against tabulated enthalpies (of metal halides, carbonyls and RuO₄), all four methods put the way from the gaseous precursor to the film too far uphill, by a mean 1.6 to 1.9 eV a molecule (47% to 57% of the mean size). Their spread doesn't show this error, and how it's shared among the steps is unknown.", "A random 162 steps were searched again on PET-MAD alone, about three times as hard and from another seed. In rev-vdW-DF2 its top was over 0.1 eV lower (about 14% of a typical barrier) in 24, and that much higher in 11. Only 10 of the lower ones were converged saddles that lead to the products, and those were at most 0.5 eV lower.", "As a test of the program alone, VASP made r²SCAN+rVV10 single points on the same structures for 1099 steps of smaller fragments without spin. Its barriers differed from our DFT code's by a mean 0.004 eV (0.6% of their mean size), and by at most 0.03."], "outcome": "The top is a saddle that was converged on DFT's forces, with a negative curvature along its mode. DFT relaxations from its two sides gave the structures before and after it. Those could stop at 0.05 eV/Å, so either may be a shelf and no true minimum.", "top_above_the_reactants_eV": {"rev-vdW-DF2": 0.4, "r²SCAN+rVV10": 0.41, "optB88-vdW": 0.43, "RPBE": 0.44, "range": "0.04 eV, 10% of their mean size (0.03 eV without RPBE)"}, "reaction_energy_eV": {"rev-vdW-DF2": -0.59, "r²SCAN+rVV10": -0.64, "optB88-vdW": -0.56, "RPBE": -0.67, "range": "0.11 eV, 18% of their mean size (0.08 eV without RPBE)", "signs": "agree"}, "rates": {"about": "By transition-state theory, at kT/h over the highest in free energy of the top and the two sides, with no tunnelling, diffusion or count of equivalent paths. Where two fragments meet, a constant is per site, and is to be multiplied by both coverages. The adsorbate's atoms vibrate harmonically on a rigid slab, with imaginary modes and those under 50 cm⁻¹ raised to that, which understates the entropy of what is loosely bound.", "°C": [200, 300, 400], "forward": {"rev-vdW-DF2_zero_point_change_to_the_top_eV": -0.03, "rev-vdW-DF2_prefactor_over_the_top_at_300_°C_per_s": "3.5e+12", "log10_rate_constant_per_s": {"rev-vdW-DF2": [8.6, 9.3, 9.8], "r²SCAN+rVV10": [8.5, 9.3, 9.8], "optB88-vdW": [8.3, 9.0, 9.6], "RPBE": [8.2, 9.0, 9.5], "range": [0.4, 0.3, 0.3], "range_without_RPBE": [0.3, 0.3, 0.2]}}, "backward": {"rev-vdW-DF2_zero_point_change_to_the_top_eV": -0.03, "rev-vdW-DF2_prefactor_over_the_top_at_300_°C_per_s": "3.7e+12", "log10_rate_constant_per_s": {"rev-vdW-DF2": [2.4, 4.2, 5.5], "r²SCAN+rVV10": [1.7, 3.6, 5.0], "optB88-vdW": [2.4, 4.2, 5.4], "RPBE": [1.1, 3.1, 4.5], "range": [1.3, 1.1, 1.0], "range_without_RPBE": [0.7, 0.6, 0.5]}}}, "in_rev-vdW-DF2": {"apart": {"RuO(dmpd)*": "Ru to 5 Ru; C to 2 Ru; C to 1 Ru (×2); O to 2 Ru", "Ru(dmpd)*": "Ru to 5 Ru; C to 1 Ru (×3); C to 2 Ru", "O*": "O to 2 Ru"}, "along_the_path": {"before": {"eV_against_the_top_on_the_structures_mesh": -0.07, "parting_Ru1–O20_Å": 2.04, "bonded": "Ru to 5 Ru; C to 1 Ru (×4); H to 1 Ru; O to 2 Ru"}, "top": {"eV_against_the_top_on_the_structures_mesh": 0.0, "parting_Ru1–O20_Å": 2.4, "bonded": "Ru to 5 Ru; C to 1 Ru (×4); H to 1 Ru; O to 3 Ru"}, "after": {"eV_against_the_top_on_the_structures_mesh": -0.09, "parting_Ru1–O20_Å": 2.97, "bonded": "Ru to 5 Ru; C to 1 Ru (×4); O to 3 Ru"}}, "at_the_top": {"bonds_to_the_slab_Å": {"Ru1–Ru(s)": [2.54, 2.56, 2.61, 2.64, 2.71], "C2–Ru(s)": [2.17], "C5–Ru(s)": [2.45], "C10–Ru(s)": [2.17], "C13–Ru(s)": [2.3], "H15–Ru(s)": [1.97], "O20–Ru(s)": [2.01, 2.08, 2.35]}, "own_bonds_Å": {"C2–C5": 1.43, "C5–C6": 1.51, "C5–C10": 1.46, "Ru1–C12": 2.17, "C10–C12": 1.5, "Ru1–C13": 2.19, "C12–C13": 1.45, "C13–H15": 1.15, "C12–C16": 1.52}, "bader_charge_e": -1.03, "bader_charges_e": {"Ru1": 0.32, "C2": -0.16, "C5": -0.07, "C6": 0.01, "C10": -0.14, "C12": -0.08, "C13": -0.24, "C16": 0.03, "O20": -0.9}, "work_function_eV": {"clean": 4.87, "with_it": 4.24}, "d_band_centre_of_the_bonded_atoms_when_clean_eV": -1.43, "largest_move_of_a_slab_atom_Å": 0.13, "wavenumbers_cm-1": "145i 79 80 99 122 137 151 164 180 214 249 299 304 310 325 344 380 419 449 472 486 521 565 682 703 724 801 840 878 932 960 972 1001 1005 1017 1084 1182 1205 1257 1279 1342 1353 1361 1366 1410 1419 1433 1439 1451 2447 2910 2912 2934 2978 2991 2995 3016 3031 3044 3069", "structure_Å": "Ru1 0.00 0.00 0.62; C2 2.35 4.17 2.04; H3 1.99 5.11 2.48; H4 3.41 3.96 2.22; C5 1.43 3.07 2.04; C6 -0.03 3.41 2.28; H7 -0.22 3.43 3.36; H8 -0.72 2.69 1.82; H9 -0.27 4.40 1.88; C10 1.89 1.69 2.07; H11 2.96 1.58 2.34; C12 1.04 0.52 2.45; C13 1.50 -0.78 2.02; H14 1.12 -1.66 2.55; H15 2.63 -0.86 1.84; C16 0.10 0.56 3.65; H17 -0.35 -0.42 3.82; H18 0.68 0.84 4.56; H19 -0.71 1.29 3.54; O20 -2.19 0.97 0.80; Ru(s) -0.10 1.32 -1.55; Ru(s) 0.18 -1.50 -1.51; Ru(s) -2.16 -0.36 -0.70; Ru(s) 2.03 1.53 -0.10; Ru(s) 2.34 -1.18 -0.08; Ru(s) 1.89 4.19 -0.08; Ru(s) -2.44 2.37 -0.71; Ru(s) -4.40 0.79 0.01"}}, "run_times": ["a search for a fragment's poses with the learned potential PET-MAD (100 atoms): 1,047 s on 16 vCPUs (Intel Xeon).", "a search for a step's saddles with the learned potential PET-MAD (100 atoms): 817 s on 16 vCPUs (AMD EPYC).", "rev-vdW-DF2 search for a saddle and its ends in our DFT code, with the learned potential PET-MAD choosing the steps (100 atoms): 2,373 s on 16 vCPUs (Intel Xeon).", "rev-vdW-DF2 relaxation of a slab in our DFT code (80 atoms): 45 s on 16 vCPUs (AMD EPYC).", "rev-vdW-DF2 single point on a slab in our DFT code, with a search for lower electronic states, 3 runs (80 to 100 atoms): 31 to 436 s each on 16 vCPUs (AMD EPYC).", "r²SCAN+rVV10 single point on a slab in our DFT code, with a search for lower electronic states, 2 runs (80 to 100 atoms): 170 to 318 s each on 16 vCPUs (AMD EPYC).", "optB88-vdW single point on a slab in our DFT code, with a search for lower electronic states, 2 runs (80 to 100 atoms): 45 to 189 s each on 16 vCPUs (AMD EPYC, Intel Xeon).", "RPBE single point on a slab in our DFT code, with a search for lower electronic states, 2 runs (80 to 100 atoms): 39 to 63 s each on 16 vCPUs (AMD EPYC).", "searches for saddles and their ends with a learned potential, and not DFT (100 atoms): 51 s on one shared H100.", "rev-vdW-DF2 force constants of an adsorbate by finite differences in our DFT code, 4 runs (100 atoms): 635 to 2,656 s each on 16 vCPUs (AMD EPYC, Intel Xeon)."]}